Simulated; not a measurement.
{"formula": "ScMoMn", "space_group": "Imma", "property": "magnetic ordering temperature, exchange couplings and magnons", "method": {"name": "r²SCAN linear response, with a classical Monte Carlo", "program": "The DFT code and UppASD 6.0.2"}, "notes": ["The spins are turned slightly, with all the electrons free to relax, and the energy is mapped on E = −Σ J e·e over pairs of unit vectors, so a positive J favours parallel spins.", "The model leaves out anisotropy, which can hold a collinear order against a small gain.", "The Curie–Weiss temperature is much rougher than an ordering temperature, and can have the wrong sign where couplings compete.", "A coupling's neighbours are the number of such pairs that an atom of its first site has, on average.", "The remaining notes are on the crystal's structure and ground state.", "r²SCAN can give a metal moments that are too large, or that the real one lacks, and can choose the wrong order."], "caution": "Some of these results are doubtful; see the notes after them.", "values": {"neel_temperature_K": null, "mean_field_temperature_K": null, "curie_weiss_temperature_K": -630, "model_keeps_the_order": false, "magnon_bandwidth_meV": null, "mean_spins_with_what_they_induce_μB": {"Mn": 1.92}, "chief_couplings": [{"pair": "Mn–Mn", "distance_Å": 2.67, "neighbours": 2, "spins": "parallel", "J_meV": -48.6}, {"pair": "Mn–Mn", "distance_Å": 4.53, "neighbours": 4, "spins": "opposed", "J_meV": -2.3}, {"pair": "Mn–Mn", "distance_Å": 5.07, "neighbours": 2, "spins": "parallel", "J_meV": 5.5}, {"pair": "Mn–Mn", "distance_Å": 5.26, "neighbours": 4, "spins": "opposed", "J_meV": -20.7}, {"pair": "Mn–Mn", "distance_Å": 5.26, "neighbours": 4, "spins": "opposed", "J_meV": -4.6}, {"pair": "Mn–Mn", "distance_Å": 5.34, "neighbours": 2, "spins": "parallel", "J_meV": 12.3}, {"pair": "Mn–Mn", "distance_Å": 7.51, "neighbours": 2, "spins": "parallel", "J_meV": -4.7}, {"pair": "Mn–Mn", "distance_Å": 9.2, "neighbours": 6, "spins": "67% opposed", "J_meV": -3.6}, {"pair": "Mn–Mn", "distance_Å": 9.2, "neighbours": 6, "spins": "67% opposed", "J_meV": 1.8}]}, "structure": {"cell": {"a": 5.336, "b": 5.072, "c": 7.507}, "sites": [["Sc", "4e", 0, 0.25, 0.625], ["Mo", "4a", 0, 0, 0], ["Mn", "4c", 0.25, 0.25, 0.25]], "relaxed_in": "r²SCAN", "starting_structure": "a calculated one from the Alexandria database"}, "ground_state": {"method": "r²SCAN", "program": "dft", "energy_above_hull_meV_per_atom": 51, "magnetic_order": "antiferromagnetic"}, "notes_on_the_results": {"notes": ["In this calculation it is a metal. The moment on Sc (0.24 μB) counts as induced, and not as a spin. Induced moments are by Hirshfeld's partitioning.", "All of one atom's couplings add up to: Mn +23.8 meV. In such a sum each counts as positive where it favours this order. The model fades them out between 12 and 24 Å, and each sum is of the faded ones, though the chief couplings are given whole. Couplings that aren't listed change these sums markedly. In the model, parallel spins lie 93 meV per spin above this order, with the structure held.", "Cooled in UppASD, the model ends in another collinear order, 110 meV per spin below this order. That gain is 90.3% of the cooled state's energy. In that state the Mn–Mn pairs at 2.67 Å that are parallel in this order have a mean cosine of −1.00, and the Mn–Mn pairs at 7.00 Å that are opposed in this order have a mean cosine of +1.00.", "In a classical Monte Carlo (UppASD) the cooled state orders at 730 K, against 947 K in mean field. Since that state isn't the collinear order that was calculated, neither of its temperatures is given as a value. Couplings from small turns may not hold so far from the calculated order, so they suggest only that turning some spins would lower it.", "The response is on a k-mesh of 500 points, with a smearing of 0.1 eV.", "A metal's distant couplings converge slowly. In our test on 142 metals of up to 16 atoms, by the force theorem, a k-mesh 1.5 times as fine, with the couplings faded out by 36 Å, changed the mean-field temperature by a median 1%. It changed those stiffnesses and magnon speeds that we would give as values by a median 3%, and one in ten by over 14%, and it reversed the order's stability against small turns in 9 of the metals."]}, "run_times": {"this_property": ["r²SCAN single point (12 atoms, 72 k-points, spin-polarised, light settings): 12 s on 4 vCPUs (AMD EPYC).", "r²SCAN single point with exchange couplings (12 atoms, 500 k-points, spin-polarised): 21 min on 16 vCPUs (Intel Xeon).", "UppASD, classical Heisenberg Monte Carlo temperature scan with the model's ground state (4 spins and 2,268 couplings per cell, supercells of some thousands of spins): 6.1 min on 4 vCPUs (AMD EPYC).", "Together these used 6.0 vCPU-hours."]}}